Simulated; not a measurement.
{"formula": "Ag2MgSiTe4", "space_group": "I-42m", "property": "vacancy", "of": {"defect": "Ag vacancy", "charge": 0}, "method": {"name": "r²SCAN+rVV10 supercell, relaxed in a fixed cell", "program": "dft", "known_error": "In 25 pure metals the vacancy's energy was 0.3 eV from the measured one on average and up to 1.1 eV off, and five vacancies other than O's in compounds with a gap were 0.2 to 1.1 eV too low; no alloy or metallic compound was checked, and of magnetic compounds only two oxides, whose O vacancies were 0.3 and 0.9 eV too high."}, "notes": ["It is in a supercell of 64 atoms that repeats every 12.5 Å.", "In the compound the chemical potential of Ag is at most its element's, and wherever it is lower, the vacancy costs less by as much.", "This functional tends to spread holes that may really be localised, with a distortion and a deep level, and no starting structure was made to localise a single one.", "Only the neutral defect was calculated, though in a crystal with a gap a charged one may cost less.", "The values leave out spin–orbit coupling.", "The remaining notes are on the crystal's structure and ground state.", "r²SCAN+rVV10 puts Cu's and Ag's filled d levels too high, so such a compound's gap is typically 0.6 to 1.1 eV too narrow, and can close.", "With spin–orbit coupling a gap in r²SCAN+rVV10 is usually too narrow, so it needn't be nearer the real one than the gap without."], "caution": "Some of these results are doubtful; see the notes after them.", "structure": {"cell": {"a": 6.27, "c": 12.535}, "sites": [["Ag", "4d", 0, 0.5, 0.25], ["Mg", "2a", 0, 0, 0], ["Si", "2b", 0, 0, 0.5], ["Te", "8i", 0.2297, 0.2297, 0.3799]], "relaxed_in": "r²SCAN+rVV10", "starting_structure": "a calculated one, made by putting other elements into a structure from the Materials Project or the Crystallography Open Database and relaxing it with the learned potential PET-OMat"}, "values": {"formation_energy_with_its_atom_put_in_its_element_eV": 0.3, "the_same_with_no_atom_moved_eV": 0.8, "element_as": "fcc Ag (space group Fm-3m)", "change_of_net_moment_muB": null}, "ground_state": {"method": "r²SCAN+rVV10", "program": "dft", "energy_above_hull_meV_per_atom": 30, "magnetic_order": "none"}, "notes_on_the_results": {"notes": ["Relaxing moves the nearest atoms: 4 Te by 0.30 Å inwards.", "It has no moment in this cell, where both spins share an odd number of electrons equally, though a lone vacancy would have at least one unpaired. The crystal's gap in r²SCAN+rVV10 is 0.99 eV, and the vacancy leaves 1.0 holes in the valence band or near it. Electrons or holes crowd the band of so small a cell, and an estimate of that, 0.12 eV, has been taken off the energy. Even so, the vacancy's energy can lie 0.5 eV from a lone one's.", "A learned potential (PET-OMat) gave DFT its first guess, and found no other low minimum by pushing the atoms around this vacancy. From the undistorted crystal, DFT reached the same energy."]}, "run_times": {"this_property": ["The learned potential PET-OMat, relaxations of a supercell with a vacancy (63 atoms, 1 defect position): 25 s on 16 vCPUs (AMD EPYC).", "r²SCAN+rVV10 relaxation in a fixed cell (63 atoms, 9 k-points, 4 steps): 5 s on one H100 GPU.", "r²SCAN+rVV10 relaxation in a fixed cell, 2 runs (9 k-points): 32 s (64 atoms, 4 steps) and 41 s (63 atoms, 6 steps) on 16 vCPUs.", "r²SCAN+rVV10 single point, 5 runs: from 5 s (8 atoms, 72 k-points) to 4.2 min (63 atoms, 3×3×3 k-mesh) on 4 vCPUs, summing to 14 min.", "r²SCAN+rVV10 single point (63 atoms, 9 k-points, spin-polarised): 43 s on 16 vCPUs (AMD EPYC).", "r²SCAN+rVV10 single point (63 atoms, 9 k-points, spin-polarised): 6 s on one H100 GPU.", "Together these used 92 vCPU-minutes and 11 s of an H100.", "Its runs, timed or not, include those on the perfect crystal, but not any shared ones behind its element's energy."]}}